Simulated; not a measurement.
{"formula": "AgGaSiSe4", "space_group": "I-4", "property": "point defect", "of": {"defect": "Ga on Si's site"}, "method": {"name": "DD-RSH-CAM supercell at one k-point, with the atoms held where r²SCAN+rVV10 left them after a search in PBEsol, and corrected for its size", "program": "VASP 6.6.1, with our DFT code for the band gap and the permittivities, and pydefect 0.10.1 for the correction"}, "notes": ["Charges from +1 to −1 were calculated, in a supercell of 56 atoms whose images lie 11.5 Å apart. There, at one mean-value k-point, away from Γ, VASP relaxed seven defect structures with PBEsol, and then, with r²SCAN+rVV10, the best at each charge that the defect held. A relaxation stops, often at its first step in the second functional, once it is predicted to gain under 4 meV more in the first or 8 meV in the second, and that gain is counted. One that runs out of steps may have up to 50 meV left. The size correction (after Kumagai and Oba) uses a static permittivity of 9.3 to 10.0 by axis.", "The remaining notes are on the crystal's structure and ground state.", "r²SCAN+rVV10 puts Cu's and Ag's filled d levels too high, so such a compound's gap is typically 0.6 to 1.1 eV too narrow, and can close."], "caution": "Some of these results are doubtful; see the notes after them.", "values": {"stable_charges": null, "transition_levels": null}, "structure": {"cell": {"a": 5.749, "c": 10.253}, "sites": [["Ag", "2a", 0, 0, 0], ["Ga", "2c", 0, 0.5, 0.25], ["Si", "2b", 0, 0, 0.5], ["Se", "8g", 0.2146, 0.2336, 0.6346]], "relaxed_in": "r²SCAN+rVV10", "starting_structure": "a guess, made by putting other elements into a structure that a learned potential had relaxed, and scaling its cell"}, "ground_state": {"method": "r²SCAN+rVV10", "program": "our DFT code", "energy_above_hull_meV_per_atom": 0, "magnetic_order": "none"}, "notes_on_the_results": {"notes": ["VASP then ran DD-RSH-CAM on two of the defect's structures and on the perfect cell, with the atoms held. Those are the states that were stable in r²SCAN or might become so, and the hybrid hasn't tested any other charge. The valence-band top is the perfect cell's highest level, moved by r²SCAN's step from its k-point to the true top, and the gap of 3.1 eV is DD-RSH-CAM's by our DFT code. DD-RSH-CAM's share of exact exchange falls from 100% at short range to 14% at long range, which is the inverse of the crystal's electronic permittivity, and is half way between at 0.4 Å.", "Its levels in DD-RSH-CAM aren't settled, since at a charge of 0 a carrier has a wide orbital, which in so small a cell gains up to 0.2 eV too much by exchange with itself.", "Counting from the valence-band top, the study from r²SCAN+rVV10's energies, in HSE06's gap of 2.6 eV, has (0/−1) not settled.", "These further numbers aren't settled. By DD-RSH-CAM's own states, at 0 and −1, (0/−1) lies 0.41 eV above the valence-band top. The energy of a hole in a wide orbital depends on the cell. At its one k-point, the perfect crystal's highest filled level lies 0.07 eV below the valence-band top, and the hole gains up to 0.24 eV by exchange with itself."], "on_the_method": {"known_error": "This sort of defect wasn't checked systematically, but donors' levels deeper than 0.1 eV were 0.4 eV from measured ones on average, and anion vacancies' 0.2 eV."}}, "run_times": {"this_property": ["Our DFT code, r²SCAN DFPT permittivity and Born charges with their ground state (7 atoms, 5×5×5 k-mesh, further k-points of its own for the field's response): 17 s on 16 vCPUs (AMD EPYC).", "Our DFT code, RPA@r²SCAN dielectric matrix at one q-point with its ground state (7 atoms, 4 k-points, 707 empty bands, 150 eV screening cutoff): 12 s on 16 vCPUs (Intel Xeon).", "Our DFT code, DD-RSH-CAM single point (7 atoms, 4×4×4 k-mesh): 19 s on 16 vCPUs (AMD EPYC).", "Our DFT code, DD-RSH-CAM's screened stand-in single point with band energies (7 atoms, 4×4×4 k-mesh, bands at 3 k-points): 34 s on 16 vCPUs (AMD EPYC).", "Our DFT code, r²SCAN single point, 2 runs (7 atoms): 9 s (4×4×4 k-mesh) and 13 s (245 k-points) on 4 vCPUs (AMD EPYC).", "Our DFT code, r²SCAN single point with band energies, 2 runs (7 atoms, 4×4×4 k-mesh): 8 s (bands at 13 k-points) and 14 s (bands at 63 k-points) on 4 vCPUs (AMD EPYC).", "Our DFT code, HSE06 single point with band energies (7 atoms, 4×4×4 k-mesh, bands at 3 k-points): 2.2 min on 16 vCPUs (Intel Xeon).", "Our DFT code, r²SCAN single point with band energies (7 atoms, 5×5×5 k-mesh, bands at 4 k-points): 14 s on 4 vCPUs (Intel Xeon).", "Our DFT code, r²SCAN DFPT Γ-point phonons, permittivity and Born charges with their ground state (7 atoms, 5×5×5 k-mesh, further k-points of its own for the field's response): 51 s on 16 vCPUs (Intel Xeon).", "pydefect, finite-size charge corrections, 10 runs: 2 to 3 s each on 4 vCPUs, summing to 23 s.", "Its runs, timed or not, include those on the perfect crystal, and the semilocal search for the defect's structures."]}}